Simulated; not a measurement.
{"formula": "Y3ScIr4", "space_group": "P4/mmm", "property": "orbital make-up of the electronic states", "method": {"name": "r²SCAN, with Löwdin's projections of the states", "program": "our DFT code", "known_error": "In our tests on 61 crystals, our DFT code and VASP agreed within 0.05 eV on a centre and 1 point on a share nine times in ten, but another choice of orbitals often changes a share by 10 to 60% of itself, and typically moves a centre by 0.1 eV, or by 0.3 for an early metal's d and 0.7 for a metal's p."}, "notes": ["Our DFT code projects the states on free atoms' orbitals, made orthogonal by Löwdin's method, and our own script averages over energy, so counts and shares are approximate.", "A shell's centre is the mean energy of the middle 80% of its filled states, over all its element's atoms, and its marks are the means around their 10% and 90% points. Its count includes its share of the bonds, so a formally empty shell has one too.", "Energies are from the Fermi level, and states are counted down to −12 eV, or −17 for Y 4d and Sc 3d. A shell may have gaps between its marks, so its centre is a mean and needn't be a level. Weight in a distant band can pull a mark far out, and the centre too.", "Densities of states are of both spins, and are converged to about 5%, except beside narrow peaks and in dips. Those at the Fermi level are averaged over about 0.1 eV, so beside a steep edge they take in its tail.", "The rest of the states lies in shells that aren't named, such as most elements' outer s, or in no orbital, as between the atoms. Most metals' empty p shells aren't projected on, so their neighbours' counts and shares take in part of that weight.", "The d shells of Y and Sc are wide enough to take in part of the neighbours' states, so their weight in the filled states and at the Fermi level can be too high.", "These states are calculated without spin–orbit coupling, which would split Ir 5d."], "values": {"filled_shells": {"Y 4d": {"electrons_per_atom": 2.1, "centre_eV": -2.86, "lower_mark_eV": -4.6, "upper_mark_eV": -0.9}, "Sc 3d": {"electrons_per_atom": 1.8, "centre_eV": -2.8, "lower_mark_eV": -4.5, "upper_mark_eV": -0.9}, "Ir 5d": {"electrons_per_atom": 8.1, "centre_eV": -2.62, "lower_mark_eV": -3.9, "upper_mark_eV": -1.4}}, "states_at_the_fermi_level_per_eV_per_atom": 0.28, "mean_states_per_eV_per_atom_in_ranges_from_the_fermi_level": {"−1.5 to 0 eV": 0.51, "−0.3 to 0 eV": 0.3, "0 to 0.3 eV": 0.29, "0 to 1.5 eV": 0.54}, "shares_at_the_fermi_level_percent": {"Ir 5d": 54, "Y 4d": 18, "Sc 3d": 6, "the rest": 22}, "states_at_the_fermi_level_per_eV_per_atom_of_its_element": {"Y 4d": 0.13, "Sc 3d": 0.13, "Ir 5d": 0.31}}, "structure": {"cell": {"a": 3.311, "c": 13.895}, "sites": [["Y", "1a", 0, 0, 0], ["Y", "2g", 0, 0, 0.2565], ["Sc", "1b", 0, 0, 0.5], ["Ir", "2h", 0.5, 0.5, 0.1289], ["Ir", "2h", 0.5, 0.5, 0.3884]], "relaxed_in": "r²SCAN", "starting_structure": "a calculated one from the Alexandria database"}, "ground_state": {"method": "r²SCAN", "program": "our DFT code", "energy_above_hull_meV_per_atom": 20, "magnetic_order": "none"}, "notes_on_the_results": {"notes": ["Within 1.5 eV of the Fermi level the density of states, per eV and atom and averaged over about 0.1 eV, is highest (1.11) at the lower end of that range. Within 1.5 eV of the Fermi level it is lowest (0.28) at −0.25 eV."]}, "run_times": {"this_property": ["Our DFT code, r²SCAN single point with density of states (8 atoms, 363 k-points, 2,000-point k-mesh for the density of states): 14 s on 16 vCPUs (AMD EPYC)."]}}